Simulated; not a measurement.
{"material": "amorphous Si₇₄Te₂₆ oxide", "nominal_atomic_percent": {"O": 66.67, "Si": 24.67, "Te": 8.67}, "how_its_cells_were_made": "The learned potential PET-MAD-S 1.6 cooled 6 melts of about 102 atoms (starting temperature 4000 to 4400 K) at 89 to 96 K/ps, with its pressure corrected to DFT's, to 45% of their starting temperature, and then to 300 K in a few ps. VASP, in r²SCAN+rVV10 without spin, then relaxed each glass's atoms and volume at 0 K. Springs kept the hot anions from pairing. So fast a quench leaves more disorder than a real glass has, and the composition may really crystallise or unmix.", "cell": "Number 1 of 6. One cell's values scatter about the glass's.", "atoms_in_the_cell": {"O": 68, "Si": 25, "Te": 9}, "structure": {"method": "A learned potential's quench, last relaxed in r²SCAN+rVV10 by our DFT code.", "cubic_cell_side_angstrom": 11.433, "positions_angstrom": {"O": [[4.89, 5.1, 11.23], [10.28, 5.17, 8.37], [1.04, 7.24, 11.21], [6.01, 4.66, 2.16], [2.7, 9.67, 1.12], [11.39, 9.76, 0.41], [3.61, 5.71, 1.98], [5.0, 10.72, 11.27], [3.24, 6.28, 6.11], [6.19, 4.42, 9.13], [1.13, 10.82, 5.82], [2.31, 0.95, 3.33], [6.64, 2.49, 7.36], [4.61, 1.87, 11.43], [3.53, 4.63, 9.03], [4.93, 6.79, 9.08], [2.81, 9.92, 9.62], [4.07, 8.89, 7.62], [9.51, 3.1, 4.3], [9.19, 1.16, 2.48], [5.73, 9.66, 5.72], [5.71, 7.15, 1.25], [4.07, 8.38, 10.9], [6.1, 3.21, 4.49], [8.27, 2.21, 9.31], [1.89, 6.29, 3.85], [2.33, 3.73, 3.35], [10.82, 2.74, 9.34], [5.9, 10.59, 3.16], [7.74, 5.19, 4.12], [2.2, 2.44, 1.15], [1.34, 3.86, 7.93], [1.32, 4.75, 10.44], [0.41, 8.84, 8.99], [1.1, 5.26, 1.6], [2.45, 2.45, 9.96], [9.69, 1.76, 0.09], [0.12, 1.54, 6.99], [7.7, 0.84, 4.92], [5.14, 5.66, 4.36], [9.47, 4.72, 2.27], [10.47, 8.24, 4.51], [6.63, 8.89, 8.13], [1.05, 9.92, 3.15], [9.46, 7.0, 6.65], [7.18, 0.77, 0.13], [0.65, 6.92, 6.05], [10.0, 7.3, 2.12], [2.53, 8.56, 5.02], [10.59, 0.65, 4.65], [5.74, 7.19, 6.32], [0.13, 2.33, 2.85], [10.31, 5.56, 4.67], [7.88, 0.11, 7.82], [5.9, 0.92, 9.35], [10.18, 10.68, 6.88], [5.27, 4.64, 6.74], [8.24, 6.84, 8.93], [10.49, 5.62, 0.07], [7.2, 8.42, 10.71], [10.01, 0.23, 9.36], [8.96, 9.37, 8.93], [7.7, 8.67, 1.88], [7.93, 4.85, 7.19], [8.07, 6.33, 0.62], [6.51, 1.66, 2.4], [8.0, 8.82, 4.39], [2.58, 0.22, 11.29]], "Si": [[9.27, 10.79, 8.21], [1.75, 2.34, 2.73], [10.57, 6.96, 5.48], [5.53, 8.65, 7.0], [11.19, 0.26, 6.11], [4.9, 5.28, 9.62], [9.25, 4.64, 3.89], [2.99, 1.79, 11.32], [5.06, 5.66, 1.29], [2.15, 3.91, 9.35], [5.67, 0.71, 10.94], [2.07, 7.03, 5.26], [9.48, 5.99, 1.28], [7.15, 1.41, 8.44], [10.2, 1.81, 3.59], [6.54, 4.1, 7.58], [9.7, 1.71, 9.93], [6.25, 4.61, 3.77], [8.99, 5.95, 7.8], [4.81, 5.93, 5.92], [0.68, 5.68, 0.12], [7.15, 7.68, 0.71], [2.27, 5.23, 2.71], [3.54, 10.0, 11.11], [7.71, 8.35, 9.17]], "Te": [[3.26, 8.05, 9.19], [11.03, 8.37, 10.5], [8.04, 2.09, 1.24], [2.35, 10.42, 4.45], [10.97, 3.41, 7.58], [9.39, 8.91, 3.04], [6.1, 1.22, 4.23], [1.23, 10.85, 1.36], [6.11, 8.97, 3.94]]}}, "density": {"method": "The volume that VASP's r²SCAN+rVV10 gave after the learned potential's quench.", "known_error": "It was 4% from the measured density (root mean square) in 45 oxide glasses and dense films.", "g_per_cm3": 3.27}, "thermal_conductivity": {"method": "Calculated by the harmonic theory of Allen and Feldman, in r²SCAN+rVV10 without spin, by our plane-wave PAW DFT code. That relaxed the cell's atoms again at its volume, to 0.003 eV/Å, and found its force constants by perturbation theory, at 500 eV and Γ. They were interpolated to 4×4×4 wavevectors, with the long-ranged forces of the Born charges. A mode's diffusivity sums its couplings to the others by the heat flux, and we gave that sum's delta function a Gaussian's standard deviation of 1.3 meV, which is four spacings of the lower half of the modes. The modes have Bose–Einstein statistics, and the structure is frozen at every temperature. Anharmonicity, the long free paths of sound waves, any electrons' heat and a film's interfaces are left out.", "known_error": "It usually reads low, and it failed its check on films. For about 55 bulk oxide glasses at room temperature, it gave a median 0.8 of the measured value, and 0.65 to 1.1 for eight in ten. About a quarter of those were measured as diffusivities, which we multiplied by our own heat capacities. For 19 oxide and nitride films the median was 0.8 too, but that range was 0.5 to 1.6, and it predicted the changes between one laboratory's films no better than assuming none. In–Zn and In–Ga–Zn oxides read 0.45 to 0.75, and no oxide of Hf or Zr could be checked. Other temperatures are nearly unchecked, and the cold values can be much lower still, as Si₃N₄'s was at 100 K.", "at_300_k_w_per_m_k": 0.695, "along_x_y_and_z_at_300_k_w_per_m_k": [0.749, 0.651, 0.683], "by_temperature_w_per_m_k": {"100 K": 0.369, "150 K": 0.497, "200 K": 0.584, "250 K": 0.647, "300 K": 0.695, "400 K": 0.761, "500 K": 0.802, "600 K": 0.83}}, "dielectric_response": {"method": "Perturbation theory in r²SCAN+rVV10 by our DFT code, on a shifted 2×2×2 mesh, with the ions' part from the harmonic modes at Γ. One soft mode can dominate that part in a cell.", "known_error": "These weren't themselves checked against measurements. In 356 oxide cells both constants were a median 2% above those of a method in VASP, whose static constant erred by about 25% against measured oxides. That one was 1.6 to 1.8 times too high for five of nine films with much La or Zr, and only 0.4 to 0.6 of the four highest measured constants, those of Nb₂O₅, SrTa₂O₆, LaLuO₃ and a bismuth borate.", "electronic_dielectric_constant": 2.69, "static_dielectric_constant": 6.01, "mean_born_charges_e": {"O": -1.71, "Si": 3.4, "Te": 3.51}}, "run_times": ["r²SCAN+rVV10 relaxation, perturbation theory with a field and Allen–Feldman sums in our DFT code (102 atoms): 550 s on 16 vCPUs (AMD EPYC)."]}